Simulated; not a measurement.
{"formula": "HgGaTeCl", "space_group": "P3m1", "property": "effective masses", "method": {"name": "r²SCAN+rVV10 without spin–orbit coupling or phonons, as the bare bands' conductivity masses, averaged over each edge's carriers at 300 K", "program": "The DFT code and BoltzTraP2 26.3.1", "known_error": "In our tests against HSE06 with spin–orbit coupling, r²SCAN's mean masses were 8% off for the electrons of 12 semiconductors and 13% off for the holes of nine, which were mostly too light."}, "notes": ["A carrier's mass is the harmonic mean over directions.", "The distance to the next band is the least at one k-point, among the states within 0.1 eV of the edge.", "Spin–orbit coupling on its heavy atoms can change the masses markedly.", "Coordinates of k are in the reciprocal axes of the conventional cell.", "The remaining notes are on the crystal's structure and ground state.", "The gap in r²SCAN+rVV10 is typically 20 to 30% too narrow, by our tests."], "caution": "The crystal's structure or ground state is in some doubt; see the notes after the results.", "values": {"electron_mass_mₑ": 0.36, "electron_masses_by_direction_mₑ": {"in the ab plane": 0.3, "along c": 0.56}, "electron_density_of_states_mass_mₑ": 1.4, "effective_density_of_conduction_states_at_300_K_per_cm3": 4.2e+19, "conduction_bottom_at": "near k = (0, 0.42, 0.15)", "distance_to_the_next_conduction_band_eV": 0.87, "hole_mass_mₑ": 1.1, "hole_masses_by_direction_mₑ": {"in the ab plane": 1.1, "along c": 1.0}, "hole_density_of_states_mass_mₑ": 1.5, "effective_density_of_valence_states_at_300_K_per_cm3": 4.8e+19, "valence_top_at": "H", "distance_to_the_next_valence_band_eV": 1.2}, "structure": {"cell": {"a": 4.044, "c": 9.023}, "sites": [["Hg", "1a", 0, 0, 0], ["Ga", "1b", "1/3", "2/3", 0.4674], ["Te", "1c", "2/3", "1/3", 0.3321], ["Cl", "1b", "1/3", "2/3", 0.7054]], "relaxed_in": "r²SCAN+rVV10", "starting_structure": "a calculated one from the Alexandria database"}, "ground_state": {"method": "r²SCAN+rVV10", "program": "dft", "energy_above_hull_meV_per_atom": 105, "magnetic_order": "none"}, "notes_on_the_results": {"notes": ["The conduction band comes within 0.02 eV of its bottom at a point near k = (0, 0.42, 0.15) too.", "The remaining notes are on the crystal's structure and ground state.", "The crystal's relaxation moved far from the starting structure.", "The crystal's relaxation began in space group Cm with 4 atoms in the primitive cell, and ended within 0.03 Å of the higher symmetry of space group P3m1."]}, "run_times": {"this_property": ["r²SCAN+rVV10 single point with band energies, 4 runs (4 atoms, 72 k-points): from 10 s (bands at 2 k-points) to 27 s (bands at 281 k-points) on 4 vCPUs (Intel Xeon), summing to 78 s.", "r²SCAN+rVV10 single point with band energies, 2 runs (4 atoms, 72 k-points, bands at 320 k-points): 9 to 13 s each on 16 vCPUs (Intel Xeon).", "BoltzTraP2, band interpolation and Boltzmann transport (4 atoms, 3 bands, 602 irreducible k-points): 9 s on 4 vCPUs (AMD EPYC).", "Together these used 12 vCPU-minutes."]}}